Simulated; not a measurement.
{"formula": "Al2(CN2)3", "space_group": "R-3c", "property": "point defect", "of": {"defect": "O on N's site"}, "method": {"name": "HSE06 supercell at one k-point, with the atoms held where r²SCAN left them after a search in PBEsol, and corrected for its size", "program": "VASP 6.6.1, with our DFT code for the band gap and the permittivities, and pydefect 0.10.1 for the correction"}, "notes": ["Charges from +1 to −3 were calculated, in a supercell of 88 atoms whose images lie 10.9 Å apart. There, at one mean-value k-point, away from Γ, VASP relaxed 17 defect structures with PBEsol, and then, with r²SCAN, the best at each charge that the defect held. A relaxation stops, often at its first step in the second functional, once it is predicted to gain under 4 meV more in the first or 8 meV in the second, and that gain is counted. One that runs out of steps may have up to 50 meV left. The size correction (after Kumagai and Oba) uses a static permittivity of 5.9 to 14.1 by axis.", "Only the nearest neighbours are listed, so longer bonds may be left out.", "The remaining notes are on the crystal's structure and ground state.", "The gap in r²SCAN is typically 20 to 30% too narrow, by our tests."], "caution": "Some of these results are doubtful; see the notes after them.", "values": {"host_band_gap_eV": 4.17, "stable_charges": [1, -1], "further_charges_may_be_stable": true, "transition_levels": [{"charges": "+1/-1", "above_valence_band_eV": 2.9, "below_conduction_band_eV": 1.28}]}, "structure": {"cell": {"a": 5.429, "c": 27.472}, "sites": [["Al", "12c", 0, 0, 0.1652], ["C", "18e", 0.3137, 0, 0.25], ["N", "36f", 0.001, 0.3874, 0.54]], "relaxed_in": "r²SCAN", "starting_structure": "a calculated one from the Alexandria database"}, "ground_state": {"method": "r²SCAN", "program": "our DFT code", "energy_above_hull_meV_per_atom": 70, "magnetic_order": "none"}, "notes_on_the_results": {"notes": ["VASP then ran HSE06 on four of the defect's structures and on the perfect cell, with the atoms held. Those are the states that were stable in r²SCAN or might become so, and the hybrid hasn't tested any other charge. The valence-band top is the perfect cell's highest level, moved by r²SCAN's step from its k-point to the true top, and the gap of 4.2 eV is HSE06's by our DFT code.", "A charge of −2 isn't counted, since in r²SCAN the last carrier at −2 lies on the host, and is repelled by the defect.", "As the Fermi level rises through the gap, the defect's charge seems to go from +1 to −1, then −2. (+1/−1) lies 2.90 eV above the valence-band top and 1.28 eV below the conduction-band bottom. It takes more than one electron at once, but there the charge 0 lies 0.08 eV higher, so near that a negative U isn't shown. (−1/−2) isn't settled, and came out 4.05 eV above the valence-band top and 0.12 eV below the conduction-band bottom.", "Counting from the valence-band top, the study from r²SCAN's energies, in the same gap, has (+1/0) at 2.85 eV; (0/−1) at 2.95 eV; (−1/−2) at 4.00 eV. Not all of that study's levels are settled.", "At a charge of +1, it has 1 C at 1.21 Å, where N had 1 C at 1.22 Å. At a charge of −1, it has 1 C at 1.35 Å and 1 Al at 1.90 Å, where N had 1 C at 1.22 Å and 1 Al at 1.98 Å, and 2 C atoms have moved 0.7 to 0.9 Å off their sites. At a charge of −2, with one unpaired electron and 47% of the atoms' spin on one C, it has 1 C at 1.43 Å and 2 Al at 1.89 to 1.98 Å, where N had 1 C at 1.22 Å and 2 Al at 1.98 to 2.04 Å, and 2 C atoms have moved 0.7 to 1.0 Å off their sites.", "That near the conduction-band bottom, and at so high a charge, (−1/−2) may not lie in the gap at all, given the error of the correction for the cell's size.", "HSE06 often makes so wide a gap too narrow, by a few tenths of an eV or, in the widest, by over 2 eV, so levels may lie further from one edge or both than is given, and one just inside the true gap may be missed."], "on_the_method": {"known_error": "Twenty donors' levels were 0.13 eV from measured ones on average, but the eight deeper than 0.1 eV were 0.3 off and the worst 1.2."}}, "run_times": {"this_property": ["Our DFT code, r²SCAN single point (22 atoms, 49 k-points): 4 s on 4 vCPUs (AMD EPYC 9R45).", "Our DFT code, HSE06 single point with band energies (22 atoms, 25 k-points, bands at 2 k-points): 28 s on 16 vCPUs (AMD EPYC).", "Our DFT code, r²SCAN single point with band energies (22 atoms, 108 k-points, bands at 4 k-points): 8 s on 4 vCPUs (AMD EPYC).", "Our DFT code, r²SCAN DFPT Γ-point phonons, permittivity and Born charges with their ground state (22 atoms, 49 k-points, further k-points of its own for the field's response): 25 s on 16 vCPUs (AMD EPYC).", "pydefect, finite-size charge corrections, 21 runs: 2 to 3 s each on 4 vCPUs (AMD EPYC), summing to 47 s.", "Its runs, timed or not, include those on the perfect crystal, and the semilocal search for the defect's structures."]}}